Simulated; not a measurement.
{"formula": "(NH4)2Cd3(SO4)3(OH)2·2H2O", "space_group": "Cmc2_1", "property": "spin–orbit splittings at the band edges", "method": {"name": "r²SCAN with spin–orbit coupling", "program": "dft", "known_error": "In our tests on 11 semiconductors with no atom heavier than tellurium, r²SCAN's split-off energies were typically 5% under the measured ones (in Carrier and Wei, arXiv:cond-mat/0403409), while its gaps are usually too narrow, and its spin splittings have had only one test against measurement (Sakano et al., arXiv:1205.3005)."}, "notes": ["The bands, and so the gap, were made self-consistent with spin–orbit coupling, with no atom moved.", "Coordinates of k are in the reciprocal axes of the conventional cell.", "The remaining notes are on the crystal's structure and ground state.", "The gap in r²SCAN+rVV10 is typically 20 to 30% too narrow, by our tests."], "values": {"r²SCAN_gap_without_the_coupling_eV": 4.21, "r²SCAN_gap_with_the_coupling_eV": 4.21, "valence_top_at": "near k = (1, 0, 0.42)", "conduction_bottom_at": "Γ", "valence_spin_splitting_meV": 0, "conduction_spin_splitting_meV": 0, "conduction_spin_splitting_coefficient_α_eV_Å": "under 0.05"}, "structure": {"cell": {"a": 18.59, "b": 7.877, "c": 9.93}, "sites": [["N", "8b", 0.1881, 0.0467, -0.0126], ["H", "4a", 0, 0.1799, 0.5259], ["H", "4a", 0, 0.4757, 0.7751], ["H", "8b", 0.0963, 0.1706, 0.7219], ["H", "8b", 0.1737, 0.0308, 0.5666], ["H", "8b", 0.1759, 0.2453, 0.7215], ["H", "8b", 0.176, 0.1707, 0.0091], ["H", "8b", 0.1602, 0.0053, 0.9042], ["H", "8b", 0.242, -0.0355, 0.4662], ["Cd", "4a", 0, 0.1882, 0.2631], ["Cd", "8b", 0.0901, 0.4521, 0.5566], ["S", "4a", 0, 0.1971, 0.9287], ["S", "8b", 0.1796, 0.2903, 0.2727], ["O", "4a", 0, 0.0762, 0.0431], ["O", "4a", 0, 0.1011, 0.7985], ["O", "4a", 0, 0.2858, 0.4758], ["O", "4a", 0, 0.4576, 0.1934], ["O", "8b", 0.0653, 0.3042, 0.9307], ["O", "8b", 0.1234, 0.1545, 0.2737], ["O", "8b", 0.1342, 0.2133, 0.6635], ["O", "8b", 0.1648, 0.4161, 0.3799], ["O", "8b", 0.1796, 0.3759, 0.1391], ["O", "8b", 0.2496, 0.2096, 0.2968]], "relaxed_in": "r²SCAN+rVV10", "starting_structure": "a measured one from the Crystallography Open Database"}, "ground_state": {"method": "r²SCAN+rVV10", "program": "dft", "energy_above_hull_meV_per_atom": 0, "magnetic_order": "none"}, "notes_on_the_results": {"notes": ["Without the coupling, neither edge is a threefold level that lies clear of the other bands, so no split-off energy is given.", "Spins at the valence edge: the band's two branches lie within 1 meV of each other. The edge lies 0.053 Å⁻¹ from the zone-boundary point k = (1, 0, 0.5), where time reversal makes them meet, and 3.6 meV higher than the band there. That is more than the splitting, so the edge has been moved by something else, and no linear coefficient describes it.", "Spins at the conduction edge: the band's two branches lie within 1 meV of each other. Near Γ they have no splitting that is linear in k, or one with a coefficient under 0.05 eV Å."]}, "run_times": {"this_property": ["r²SCAN single point, 2 runs (76 atoms): 19 s (3×3×3 k-mesh) and 33 s (48 k-points) on 16 vCPUs.", "r²SCAN single point with band energies, 3 runs (76 atoms, 3×3×3 k-mesh): from 15 s (bands at 8 k-points) to 36 s (bands at 34 k-points) on 16 vCPUs (AMD EPYC), summing to 70 s.", "r²SCAN+SOC single point with band energies (76 atoms, 3×3×3 k-mesh, with a search for the band edges over many further k-points): 3.4 min on 16 vCPUs (AMD EPYC).", "Together these used 87 vCPU-minutes."]}}